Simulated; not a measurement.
{"formula": "Pd3BiP", "space_group": "Pnma", "property": "plasma frequency and Fermi velocity", "method": {"name": "r²SCAN", "program": "The DFT code and BoltzTraP2 26.3.1", "known_error": "In our tests on 28 metals, its plasma frequencies missed the measured ones by 13% in the median and were mostly too high, most of all in the magnets Fe and FeSn, at 1.7 and 2.6 times the measured."}, "notes": ["BoltzTraP2 interpolated the bands from 1824 irreducible k-points. The sums over the Fermi surface are at 300 K, without spin–orbit coupling. The plasma frequency is Drude's, unscreened. All electrons are taken to have one mean free path λ, which isn't calculated. Correlations that make electrons heavier are left out."], "values": {"plasma_frequency_eV": 3.32, "rms_fermi_velocity_1e5_m_per_s": 4.02, "resistivity_times_mean_free_path_1e-16_ohm_m2": 19.6, "lowest_plasma_frequency_eV": 3.2, "highest_plasma_frequency_eV": 3.4, "resistivity_times_mean_free_path_along_best_axis_1e-16_ohm_m2": 18.6, "resistivity_times_mean_free_path_along_worst_axis_1e-16_ohm_m2": 20.9}, "structure": {"cell": {"a": 8.685, "b": 3.794, "c": 10.635}, "sites": [["Pd", "4c", 0.0628, 0.25, 0.1995], ["Pd", "4c", 0.193, 0.25, 0.7754], ["Pd", "4c", 0.4062, 0.25, 0.0611], ["Bi", "4c", 0.3389, 0.25, 0.4981], ["P", "4c", 0.4529, 0.25, 0.8395]], "relaxed_in": "r²SCAN", "starting_structure": "a calculated one from the Alexandria database"}, "ground_state": {"method": "r²SCAN", "program": "dft", "energy_above_hull_meV_per_atom": 63, "magnetic_order": "none"}, "notes_on_the_results": {"notes": ["The plasma frequency is 3.40 eV along b, 3.37 along a and 3.20 along c, with a root mean square of 3.32. On their own k-mesh, these sums have 0.46 states per eV and atom at the Fermi level.", "The resistivity times λ is 18.6 × 10⁻¹⁶ Ω m² along a, 19.3 along b and 20.9 along c, with a harmonic mean of 19.6."]}, "run_times": {"this_property": ["r²SCAN single point with band energies, 12 runs (20 atoms, 144 k-points): from 23 s (bands at 117 k-points) to 2.3 min (bands at 608 k-points) on 16 vCPUs, summing to 15 min.", "BoltzTraP2, band interpolation and Boltzmann transport, 5 runs (20 atoms): from 3 s (8 bands, 50 irreducible k-points) to 21 s (10 bands, 1,824 irreducible k-points) on 4 vCPUs (AMD EPYC), summing to 41 s.", "Together these used 4.1 vCPU-hours."]}}